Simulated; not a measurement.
{"formula": "BaCu2Ga2", "space_group": "C2/c", "property": "Bader charges", "method": {"name": "r²SCAN, with Bader's analysis of the density", "program": "our DFT code", "known_error": "In our tests on over 100 crystals, our DFT code's and VASP's mean charges of an element differed by 0.01 e in the median, and by about 0.3 e at most, in perchlorates, where our DFT code's match a calculation with all the electrons."}, "notes": ["A Bader charge is not an oxidation state: in a salt it's usually smaller, and in an alloy it also counts how the atoms share the space.", "Our own script averages the atoms' charges, and gives any maximum of the density on a bond between two like atoms of a non-metal or metalloid to those atoms.", "Electrons between the atoms, as in an electride, count as an atom's unless the density has a maximum there."], "structure": {"cell": {"a": 10.694, "b": 7.079, "c": 7.756, "beta": 132.47}, "sites": [["Ba", "4e", 0, 0.1089, 0.25], ["Cu", "8f", 0.1851, 0.3252, 0.0687], ["Ga", "8f", 0.1145, 0.4278, 0.7071]], "relaxed_in": "r²SCAN", "starting_structure": "a calculated one from the Alexandria database"}, "values": {"mean_charges_e": {"Ba": 1.28, "Cu": -0.47, "Ga": -0.17}, "mean_basin_volumes_Å3": {"Ba": 28.6, "Cu": 19.0, "Ga": 20.8}}, "ground_state": {"method": "r²SCAN", "program": "our DFT code", "energy_above_hull_meV_per_atom": 36, "magnetic_order": "none"}, "run_times": {"this_property": ["Our DFT code, r²SCAN single point with Bader charges (10 atoms, 448 k-points): 13 s on 16 vCPUs (AMD EPYC)."]}}